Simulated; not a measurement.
{"formula": "K2Cr2PuS6", "space_group": "C2/m", "property": "electric field gradients and quadrupole couplings", "method": {"name": "r²SCAN", "program": "dft", "known_error": "In our tests on 74 crystals, none a known magnet or with a U, 83 quadrupole couplings lay typically 10% from the measured ones, but small ones can be far off, and in four salts with nearly degenerate d orbitals Fe's Mössbauer splittings were mostly 1.6 to 3 times too large."}, "notes": ["The gradients are for atoms at rest. Vzz is the tensor's principal value of largest size. A coupling is the size of eQVzz/h, for the isotope's tabulated quadrupole moment Q (Stone, IAEA, INDC(NDS)-0833, 2021). A site's number counts its element's sites in the structure's order.", "Spin–orbit coupling is left out, which can move the gradients at and beside Pu. In our tests it moved some heavy elements' by next to nothing, and Bi's in Bi₂Se₃ by over half.", "The gradients are those of the magnetic state, whose order, uneven filling of the orbitals or slight distortion can give a site a gradient or an asymmetry that the structure's symmetry forbids. Where it makes a site's atoms differ, the largest is given. An NQR line leaves out the hyperfine field of that order, which would split it.", "The remaining notes are on the crystal's structure and ground state.", "A partly filled 5f shell has several states in r²SCAN, and a calculation can end in one that is up to 0.1 eV per atom above the lowest, with another gap and another ranking of the magnetic orders.", "r²SCAN puts the filled 5f levels of plutonium too high and the empty ones too low, so the real gap may be much wider than r²SCAN's.", "r²SCAN can choose the wrong magnetic order, or give one to a crystal that really has none."], "caution": "The crystal's structure or ground state is in some doubt; see the notes after the results.", "values": {"sites": {"K": {"Vzz_1e21_V_per_m2": -2.75, "asymmetry": 0.08, "Vzz_axis": "at 38° to its shortest bond (to S)", "isotope": "39K", "quadrupole_coupling_size_MHz": 4.01, "highest_NQR_line_MHz": 2.01}, "Cr": {"Vzz_1e21_V_per_m2": -0.41, "asymmetry": 0.2, "isotope": "53Cr", "quadrupole_coupling_size_MHz": 1.5, "highest_NQR_line_MHz": 0.754}, "Pu": {"Vzz_1e21_V_per_m2": null}, "S1": {"Vzz_1e21_V_per_m2": -4.49, "asymmetry": 0.66, "isotope": "33S", "quadrupole_coupling_size_MHz": 7.54, "highest_NQR_line_MHz": 4.04}, "S2": {"Vzz_1e21_V_per_m2": -4.38, "asymmetry": 0.58, "isotope": "33S", "quadrupole_coupling_size_MHz": 7.34, "highest_NQR_line_MHz": 3.87}}}, "structure": {"cell": {"a": 6.267, "b": 11.203, "c": 7.739, "beta": 105.43}, "sites": [["K", "4g", 0, 0.1616, 0], ["Cr", "4h", 0, 0.3344, 0.5], ["Pu", "2c", 0, 0, 0.5], ["S", "4i", 0.3039, 0, 0.3128], ["S", "8j", 0.2357, 0.1821, 0.6807]], "relaxed_in": "r²SCAN", "starting_structure": "a calculated one from the Alexandria database"}, "ground_state": {"method": "r²SCAN", "program": "dft", "energy_above_hull_meV_per_atom": 10, "magnetic_order": "ferromagnetic", "kind_of_order_is_decided_in_this_method": false}, "notes_on_the_results": {"notes": ["In 10²¹ V/m², Vzz comes out as +26.2 (asymmetry 0.67) at Pu. That isn't given as a value, since the f shell may be partly filled, and this calculation can't be relied on for which of its orbitals are filled.", "The remaining notes are on the crystal's structure and ground state.", "The ground state's moments on plutonium are the spins alone, without the orbital moments that spin–orbit coupling brings. The real moments on plutonium, and their order, may be quite different, or they may vanish.", "The magnetic order is undecided, since the lowest states are too close to rank with confidence."]}, "run_times": {"this_property": ["r²SCAN single point with electric field gradients (11 atoms, 160 k-points, spin-polarised): 55 s on 16 vCPUs (Intel Xeon)."]}}